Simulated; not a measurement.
{"formula": "La6Sn2NF", "space_group": "Fm-3m", "property": "Bader charges", "method": {"name": "r²SCAN+rVV10, with Bader's analysis of the density", "program": "our DFT code", "known_error": "In our tests on over 100 crystals, our DFT code's and VASP's mean charges of an element differed by 0.01 e in the median, and by about 0.3 e at most, in perchlorates, where our DFT code's match a calculation with all the electrons."}, "notes": ["A Bader charge is not an oxidation state: in a salt it's usually smaller, and in an alloy it also counts how the atoms share the space.", "Our own script averages the atoms' charges, and gives any maximum of the density on a bond between two like atoms of a non-metal or metalloid to those atoms.", "Electrons between the atoms, as in an electride, count as an atom's unless the density has a maximum there.", "The values leave out spin–orbit coupling."], "structure": {"cell": {"a": 10.153}, "sites": [["La", "24e", 0.244, 0, 0], ["Sn", "8c", 0.25, 0.25, 0.25], ["N", "4a", 0, 0, 0], ["F", "4b", 0.5, 0.5, 0.5]], "relaxed_in": "r²SCAN+rVV10", "starting_structure": "a calculated one from the Alexandria database"}, "values": {"mean_charges_e": {"La": 1.1, "Sn": -1.92, "N": -1.85, "F": -0.91}, "mean_basin_volumes_Å3": {"La": 25.3, "Sn": 43.0, "N": 13.3, "F": 10.9}}, "ground_state": {"method": "r²SCAN+rVV10", "program": "our DFT code", "energy_above_hull_meV_per_atom": 43, "magnetic_order": "none"}, "run_times": {"this_property": ["Our DFT code, r²SCAN+rVV10 single point with Bader charges (10 atoms, 7×7×7 k-mesh): 24 s on 4 vCPUs (Intel Xeon)."]}}